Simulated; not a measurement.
{"formula": "Ba3Ag", "space_group": "Cmcm", "property": "electric field gradients and quadrupole couplings", "method": {"name": "r²SCAN", "program": "dft", "known_error": "In our tests on 74 crystals, none a known magnet or with a U, 83 quadrupole couplings lay typically 10% from the measured ones, but small ones can be far off, and in four salts with nearly degenerate d orbitals Fe's Mössbauer splittings were mostly 1.6 to 3 times too large."}, "notes": ["The gradients are for atoms at rest. Vzz is the tensor's principal value of largest size. A coupling is the size of eQVzz/h, for the isotope's tabulated quadrupole moment Q (Stone, IAEA, INDC(NDS)-0833, 2021). A site's number counts its element's sites in the structure's order.", "The remaining notes are on the crystal's structure and ground state.", "r²SCAN can give a metal moments that are too large, or that the real one lacks, and can choose the wrong order."], "caution": "Some of these results are doubtful; see the notes after them.", "structure": {"cell": {"a": 4.631, "b": 14.967, "c": 11.608}, "sites": [["Ba", "4c", 0, 0.0844, 0.25], ["Ba", "8f", 0, 0.3591, 0.0721], ["Ag", "4c", 0, 0.7526, 0.25]], "relaxed_in": "r²SCAN", "starting_structure": "a calculated one from the Alexandria database"}, "values": {"sites": {"Ba1": {"Vzz_1e21_V_per_m2": 6.37, "asymmetry": 0.41, "Vzz_axis": "along c", "isotope": "137Ba", "quadrupole_coupling_size_MHz": 36.3, "highest_NQR_line_MHz": 18.7}, "Ba2": {"Vzz_1e21_V_per_m2": -2.56, "asymmetry": 0.5, "Vzz_axis": "along a", "isotope": "137Ba", "quadrupole_coupling_size_MHz": 14.6, "highest_NQR_line_MHz": 7.6}, "Ag": {"Vzz_1e21_V_per_m2": 5.97, "asymmetry": 0.73}}}, "ground_state": {"method": "r²SCAN", "program": "dft", "energy_above_hull_meV_per_atom": 9, "magnetic_order": "ferromagnetic", "kind_of_order_is_decided_in_this_method": false}, "notes_on_the_results": {"notes": ["At Ba1, a coarser mesh of k-points changes the gradient by 16%.", "At Ba2, a coarser mesh of k-points changes the gradient by 18%.", "At Ag, a coarser mesh of k-points may change the gradient by up to a quarter, or by 0.04 × 10²¹ V/m² where it is small.", "The gradients are those of the magnetic state, whose order, uneven filling of the orbitals or slight distortion can give a site a gradient or an asymmetry that the structure's symmetry forbids. Where it makes a site's atoms differ, the largest is given. Vzz runs from +5.28 to +6.37 at Ba1, from −2.56 to −2.14 at Ba2 and from +5.71 to +5.97 at Ag. An NQR line leaves out the hyperfine field of that order, which would split it.", "The remaining notes are on the crystal's structure and ground state.", "The magnetic order is undecided, since a rougher run with opposed spins, which are slight within the atomic spheres, ended near or below parallel spins and wasn't followed up."]}, "run_times": {"this_property": ["r²SCAN single point with electric field gradients, 2 runs (8 atoms, spin-polarised): 24 min (576 k-points) and 48 min (960 k-points) on 16 vCPUs (AMD EPYC)."]}}